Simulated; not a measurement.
{"title": "On fluorinated wurtzite ZnO(10-10), with 11.9 F per nm², one Zn atom takes 2 NH₂ in exchange for the surface's halide", "sort": "ligand exchange", "process": "A model of a step in thermal atomic layer etching. Materials and reagents are varied systematically, so this pair needn't be a known or workable etch.", "surface": "fluorinated wurtzite ZnO(10-10), with 11.9 F per nm². The reacting atom is one of the top Zn atoms, chosen for its bonds to F. It starts with 4 F and 1 O as neighbours, of which no F is terminal.", "notation": "Each energy is that of its equation's right side less the left, so it's negative where energy is released. What isn't in square brackets is a gas.", "series": [{"series": "On fluorides and fluorinated surfaces, a metal atom takes 2 NH₂ in exchange for the surface's halide", "what_changes": "the surface", "here": "fluorinated wurtzite ZnO(10-10), with 11.9 F per nm²"}, {"series": "On fluorinated wurtzite ZnO(10-10), with 11.9 F per nm², one Zn atom takes 2 of an anionic ligand in exchange for the surface's halide", "what_changes": "the ligand", "here": "NH₂"}, {"series": "On fluorinated wurtzite ZnO(10-10), with 11.9 F per nm², one Zn atom takes one NH₂ after another", "what_changes": "their number", "here": 2}, {"series": "On fluorides and fluorinated surfaces, a metal atom takes as many NH₂ as its valence", "what_changes": "the surface", "here": "fluorinated wurtzite ZnO(10-10), with 11.9 F per nm²"}], "method": {"slab": "The slab was cut from the bulk crystal, with 4 bilayers, of which the lowest 2 are held. Some of the top layer's O were each exchanged for two F, at places that were sought with the learned potential PET-MAD and ranked in r²SCAN+rVV10. That layer is an oxyfluoride, with about a quarter of the F below the surface. Its back has the same ending, which is held too. For this record DFT relaxed all but the 72 held atoms of the slab's 144 (Zn₆₄O₄₈F₃₂), in a periodic cell of 12.23 by 12.23 Å at 116° (1.34 nm²) that is 32.5 Å high.", "dft": "Plane-wave PAW DFT in our DFT code, with a cutoff of 570 eV (around which the plane waves fade out), the Γ point alone, Gaussian smearing of 0.02 eV and a dipole correction. Each gas is one molecule in a box, at the same cutoff. Structures were converged on r²SCAN+rVV10's own forces, to 0.03 eV/Å unless a doubt says otherwise, by our optimiser, in which a learned potential only chooses the next point. Each energy is then a single point with a search for lower electronic states, magnetic ones included. The values in HSE06-D3(BJ), rev-vdW-DF2, RPBE and ωB97M-V are such single points on r²SCAN+rVV10's structures, and not those methods' own minima or saddles. RPBE has no dispersion term, so can put a state that dispersion binds, as it does a large adsorbed molecule, far too high.", "search": "Each changed surface was searched with the potential PET-MAD-S 1.6, learned from r²SCAN without spin, with D3(BJ) added, in 144 to 624 relaxations from random starts, short hot dynamics, ligands placed anew and hops of anions. Only forms in which every ligand is whole and bonded to the reacting atom, and no other metal atom has moved by over 1.6 Å, were counted. Those counts include a deeper search, from new starts and with more moves of anions, for the surface with 2 NH₂ on its Zn atom and 2 F fewer and the surface without its Zn atom and 2 F. The vacancy was also searched without the limit on moves, which gained 0.1 eV at most. More starts were then made from these states' forms and their relatives' (with other ligands, or more or fewer, on this slab or a like one), and most were first relaxed and ranked with a second learned potential. Such a start led DFT to the given form of [the surface with 2 NH₂ on its Zn atom and 2 F fewer]. This record's counts and times leave out that ranking, and the starts that weren't kept. Molecules' shapes and spins were searched with the learned potential OrbMol-v2. DFT relaxed the lowest one or few of each, and its own lowest is given. A lower form may exist."}, "known_errors": ["This sort missed our check against the temperatures at which chlorosilanes and TiCl₄ begin to etch fluoride powders, which tests only an order. Over 17 cases, the energy of an atom's whole removal from one flat face in r²SCAN+rVV10 put 28 of 38 like pairs (74%) in the measured order, where the mark was 75% and chance gives 50%. Those cases rest on seven slabs, and no other ligand or sort of surface was tested.", "A search with twice the effort and another seed led DFT to a form of one of the changed surfaces over 0.1 eV lower in 11 of 46 repeated cases (by up to 1.33 eV). Those repeats were made without any deeper search. On halides, slabs with 1.5 to 2.1 times the atoms changed 12 cases' energies by 0.076 eV on average (2.1% of their mean size), and by at most 0.22. VASP, on the same structures and where it found the same total moments, changed 26 cases' energies by 0.035 eV on average (1.3% of their mean size), and by at most 0.18. A finer k-mesh changed 24 cases' energies by 0.007 eV on average (0.2% of their mean size), and by at most 0.08.", "With two or more ligands on the atom, one search alone can miss a far lower form. ", "Molecules and crystals passed our check of the changes between like cases, against measured or tabulated enthalpies, which include the vibrations that these energies lack. r²SCAN+rVV10's mean errors, with their shares of the enthalpies' mean size, were 0.17 eV (5%) for 19 sublimations of halides, 0.10 eV (9%) for 13 gaseous dimers and adducts, 0.31 eV (33%) for 9 gas reactions that each exchange two to four F for Cl (half of it from InF₃ alone) and 0.33 eV (35%) for 4 reactions that form gaseous acetylacetonates. In the first two groups its values mostly lie above the enthalpies. On r²SCAN+rVV10's structures the four shares were 4, 8, 50 and 52% in HSE06-D3(BJ); 11, 10, 39 and 46% in rev-vdW-DF2; 43, 42, 41 and 53% in RPBE; 4, 5, 35 and 24% in ωB97M-V.", "Energies are electronic ones, extrapolated to no smearing, with no zero-point, thermal or entropy terms and no spin–orbit coupling. They hold for this slab and coverage, and the slab's size wasn't varied for this case.", "These are differences between minima. No barrier was calculated, nor any decomposition of the ligands, and each gas is the one written molecule, though some would condense or form larger ones."], "values": [{"quantity": "energy to take up the last ligand from its acid", "definition": "[the surface with 1 NH₂ on its Zn atom and 1 F fewer] + NH₃ → [the surface with 2 NH₂ on its Zn atom and 2 F fewer] + HF", "eV": {"r²SCAN+rVV10": 0.05, "HSE06-D3(BJ)": -0.14, "rev-vdW-DF2": -0.13, "RPBE": -0.14, "ωB97M-V": -0.06}, "agreement": "The 4 methods with dispersion disagree on the sign, and span 0.19 eV. RPBE, without dispersion, has the opposite sign to r²SCAN+rVV10."}, {"quantity": "energy for the atom to leave with its ligands", "definition": "[the surface with 2 NH₂ on its Zn atom and 2 F fewer] → [the surface without its Zn atom and 2 F] + Zn(NH₂)₂", "eV": {"r²SCAN+rVV10": 3.8, "HSE06-D3(BJ)": 3.81, "rev-vdW-DF2": 3.47, "RPBE": 2.61, "ωB97M-V": 3.81}, "agreement": "The 4 methods with dispersion agree on the sign, and span 0.34 eV, or 9% of r²SCAN+rVV10's value. RPBE, without dispersion, has the same sign as r²SCAN+rVV10."}, {"quantity": "energy for the atom to leave as its plain halide", "definition": "[the starting surface] → [the surface without its Zn atom and 2 F] + ZnF₂", "eV": {"r²SCAN+rVV10": 2.76, "HSE06-D3(BJ)": 2.6, "rev-vdW-DF2": 2.21, "RPBE": 1.41, "ωB97M-V": 2.68}, "agreement": "The 4 methods with dispersion agree on the sign, and span 0.55 eV, or 20% of r²SCAN+rVV10's value. RPBE, without dispersion, has the same sign as r²SCAN+rVV10."}, {"quantity": "energy of the whole removal from this site", "definition": "[the starting surface] + 2 NH₃ → [the surface without its Zn atom and 2 F] + Zn(NH₂)₂ + 2 HF", "eV": {"r²SCAN+rVV10": 3.84, "HSE06-D3(BJ)": 3.59, "rev-vdW-DF2": 3.22, "RPBE": 2.5, "ωB97M-V": 3.73}, "agreement": "The 4 methods with dispersion agree on the sign, and span 0.62 eV, or 16% of r²SCAN+rVV10's value. RPBE, without dispersion, has the same sign as r²SCAN+rVV10."}], "notes": ["With 2 NH₂, 1 of the surface's own O has changed site. That state's energy includes this, on which the methods can differ much.", "Around the vacancy, 1 of the surface's own O has changed site. That state's energy includes this, on which the methods can differ much."], "states": {"about": "All of these are r²SCAN+rVV10's, unless a key names another method. An atom's number is its place in the cell, and a bonded neighbour is any atom within about 1.3 times the sum of the covalent radii. A slab's gap and edges are those of the whole thin slab at its k-points, surface states and underside included, so they aren't the material's own. Where a molecule has no bound empty level, its LUMO is a state of its box. The dipole is the whole cell's, and is positive where its positive end is on top. Numbers differ from state to state. Positions are those of the reacting atom, its ligands and their bonded neighbours, or of the atoms around a vacancy, with the vacuum along +z.", "each": [{"state": "the starting surface", "formula": "Zn₆₄O₄₈F₃₂", "bonded_neighbours_Å": {"Zn131": "F139 1.92, F144 1.94, F122 2.08, F107 2.23, O117 2.01"}, "bonds_that_tie_it_to_the_surface_Å": {"Zn131": [1.92, 1.94, 2.01, 2.08, 2.23]}, "bader_charges_e": {"Zn131": 1.46}, "gap_eV": {"r²SCAN+rVV10": 1.79, "HSE06-D3(BJ)": 3.08}, "band_edges_from_the_vacuum_eV": {"r²SCAN+rVV10": {"highest_filled": -7.93, "lowest_empty": -6.14}, "HSE06-D3(BJ)": {"highest_filled": -8.88, "lowest_empty": -5.8}}, "dipole_e_Å": -0.04, "positions_Å": "F107 -1.09 4.79 15.83; O117 0.61 7.13 16.27; F122 1.87 4.48 16.88; Zn131 0.19 5.58 17.47; F139 -0.90 4.21 18.26; F144 0.99 6.71 18.82"}, {"state": "the surface with 1 NH₂ on its Zn atom and 1 F fewer", "formula": "Zn₆₄NH₂O₄₈F₃₁", "other_starts_relaxed_by_dft_lie_higher_by_eV": [0.17, 0.17], "bonded_neighbours_Å": {"Zn131": "N144 1.97, F143 1.97, F122 2.13, O117 2.01"}, "bonds_that_tie_it_to_the_surface_Å": {"Zn131": [1.97, 2.01, 2.13]}, "ligands'_bonds_to_metal_atoms_Å": ["NH₂: N144–Zn131 1.97, N144–Zn136 1.99"], "rise_from_its_starting_place_Å": 0.08, "bader_charges_e": {"Zn131": 1.35, "N144": -1.22, "sum over the ligands": -0.45}, "gap_eV": {"r²SCAN+rVV10": 1.8, "HSE06-D3(BJ)": 3.08}, "dipole_e_Å": 0.21}, {"state": "the surface with 2 NH₂ on its Zn atom and 2 F fewer", "formula": "Zn₆₄N₂H₄O₄₈F₃₀", "other_starts_relaxed_by_dft_lie_higher_by_eV": [0.33], "bonded_neighbours_Å": {"Zn130": "N146 1.95, N143 1.98, O117 2.01"}, "bonds_that_tie_it_to_the_surface_Å": {"Zn130": [2.01]}, "ligands'_bonds_to_metal_atoms_Å": ["NH₂: N143–Zn130 1.98, N143–Zn132 1.97", "NH₂: N146–Zn130 1.95, N146–Zn135 2.00"], "rise_from_its_starting_place_Å": 0.69, "bader_charges_e": {"Zn130": 1.22, "N143": -1.23, "N146": -1.24, "sum over the ligands": -0.91}, "gap_eV": {"r²SCAN+rVV10": 1.79, "HSE06-D3(BJ)": 3.07}, "band_edges_from_the_vacuum_eV": {"r²SCAN+rVV10": {"highest_filled": -6.89, "lowest_empty": -5.1}, "HSE06-D3(BJ)": {"highest_filled": -7.81, "lowest_empty": -4.74}}, "dipole_e_Å": 0.72, "positions_Å": "O117 -2.29 7.04 17.10; Zn130 -0.97 5.95 18.16; Zn132 1.94 7.89 17.76; Zn135 -1.45 2.50 17.64; N143 0.39 7.23 18.80; H144 -0.13 8.08 19.01; H145 0.74 6.91 19.70; N146 -1.67 4.21 18.66; H147 -2.69 4.32 18.64; H148 -1.45 3.97 19.63"}, {"state": "NH₃", "formula": "NH₃", "bonded_neighbours_Å": {"H1": "N2 1.01"}, "bader_charges_e": {"H1": 0.35, "N2": -1.05}}, {"state": "HF", "formula": "HF", "bonded_neighbours_Å": {"H1": "F2 0.92"}, "bader_charges_e": {"H1": 0.72, "F2": -0.72}}, {"state": "the surface without its Zn atom and 2 F", "formula": "Zn₆₃O₄₈F₃₀", "other_starts_relaxed_by_dft_lie_higher_by_eV": [0.12, 0.54, 0.57], "bonded_neighbours_Å": {"F141": "Zn113 2.04, Zn101 2.05, Zn132 2.16", "F122": "Zn110 1.92, Zn115 1.98", "Zn113": "O126 1.84, O97 1.94, F124 1.99, F141 2.04", "Zn112": "O127 1.84, O95 1.94, F124 1.99, F106 2.04", "Zn101": "O99 1.93, O79 1.94, O76 1.96, F141 2.05", "Zn135": "O128 1.86, O120 1.96, F139 1.93, F106 2.23", "Zn91": "O78 1.94, O96 1.94, O76 1.95, F106 2.04", "O117": "Zn90 1.93, Zn109 1.94, Zn132 1.97, Zn130 2.05"}, "gap_eV": {"r²SCAN+rVV10": 1.8, "HSE06-D3(BJ)": 3.09}, "dipole_e_Å": 0.03, "positions_Å": "Zn91 -0.54 4.08 14.19; Zn101 1.22 6.85 14.25; Zn112 -2.98 5.39 16.13; Zn113 -1.09 8.41 16.19; O117 2.30 10.07 16.04; F122 2.46 4.15 17.10; Zn135 -1.55 2.36 17.23; F141 0.70 7.43 16.14"}, {"state": "Zn(NH₂)₂", "formula": "ZnN₂H₄", "bonded_neighbours_Å": {"Zn1": "N2 1.79, N5 1.79"}, "bader_charges_e": {"Zn1": 1.04, "N2": -1.24, "N5": -1.24}, "homo_lumo_gap_eV": {"r²SCAN+rVV10": 4.91, "HSE06-D3(BJ)": 5.51}, "positions_Å": "Zn1 7.81 8.60 8.17; N2 8.65 7.07 8.60; H3 8.52 6.29 7.96; H4 9.63 7.14 8.81; N5 6.79 10.02 7.80; H6 6.37 10.50 8.58; H7 7.19 10.72 7.19"}, {"state": "ZnF₂", "formula": "ZnF₂", "bonded_neighbours_Å": {"Zn1": "F3 1.71, F2 1.71"}, "bader_charges_e": {"Zn1": 1.36, "F3": -0.68}}]}, "run_times": ["r²SCAN+rVV10 relaxation in our DFT code, with the learned potential PET-MAD choosing the steps, 13 runs (141 to 148 atoms): 41 to 160 s each on 16 vCPUs (AMD EPYC, Intel Xeon, Intel Xeon 6975P-C).", "r²SCAN+rVV10 single point in our DFT code, with a search for lower electronic states, 13 runs (141 to 148 atoms): 67 to 201 s each on 16 vCPUs (AMD EPYC, AMD EPYC 9755, Intel Xeon, Intel Xeon 6975P-C).", "search for low forms with the learned potential PET-MAD and D3(BJ), 8 runs (141 to 148 atoms): 1,261 to 4,819 s each on 16 vCPUs (AMD EPYC).", "search for low forms with the learned potential PET-MAD and D3(BJ) (144 atoms): 1,918 s on 32 vCPUs (AMD EPYC).", "rev-vdW-DF2 single point in our DFT code, with a search for lower electronic states, 5 runs (141 to 148 atoms): 48 to 167 s each on 16 vCPUs (AMD EPYC, AMD EPYC 9755, Intel Xeon, Intel Xeon 6975P-C).", "RPBE single point in our DFT code, with a search for lower electronic states, 5 runs (141 to 148 atoms): 33 to 94 s each on 16 vCPUs (AMD EPYC, AMD EPYC 9755, AMD EPYC 9R45, Intel Xeon).", "HSE06-D3(BJ) single point in our DFT code, with a search for lower electronic states (144 atoms): 15 s on one H200.", "ωB97M-V single point in our DFT code, with a search for lower electronic states (144 atoms): 29 s on one H200.", "HSE06-D3(BJ) single point in our DFT code, with a search for lower electronic states, 2 runs (146 to 148 atoms): 18 to 19 s each on one H100.", "ωB97M-V single point in our DFT code, with a search for lower electronic states, 2 runs (146 to 148 atoms): 35 to 37 s each on one H100.", "search for a molecule's low forms with the learned potential OrbMol-v2, 4 runs (2 to 7 atoms): 10 to 22 s each on 8 vCPUs (AMD EPYC, Intel Xeon).", "r²SCAN+rVV10 relaxation of a molecule in our DFT code, with the learned potential OrbMol-v2 choosing the steps, 4 runs (2 to 7 atoms): 12 to 34 s each on 16 vCPUs (AMD EPYC, Intel Xeon).", "r²SCAN+rVV10 single point of a molecule in our DFT code, with a search for lower electronic states, 4 runs (2 to 7 atoms): 30 to 141 s each on 8 vCPUs (AMD EPYC, Intel Xeon).", "rev-vdW-DF2 single point of a molecule in our DFT code, with a search for lower electronic states, 4 runs (2 to 7 atoms): 16 to 75 s each on 8 vCPUs (AMD EPYC, Intel Xeon).", "RPBE single point of a molecule in our DFT code, with a search for lower electronic states, 4 runs (2 to 7 atoms): 9 to 46 s each on 8 vCPUs (AMD EPYC, Intel Xeon).", "HSE06-D3(BJ) single point of a molecule in our DFT code, with a search for lower electronic states, 4 runs (2 to 7 atoms): 19 to 101 s each on 8 vCPUs (AMD EPYC, Intel Xeon).", "ωB97M-V single point of a molecule in our DFT code, with a search for lower electronic states, 3 runs (2 to 4 atoms): 60 to 191 s each on 8 vCPUs (AMD EPYC, Intel Xeon).", "HSE06-D3(BJ) single point in our DFT code, with a search for lower electronic states, 2 runs (141 atoms): 345 to 509 s each on 16 vCPUs (AMD EPYC, Intel Xeon).", "ωB97M-V single point in our DFT code, with a search for lower electronic states, 2 runs (141 atoms): 937 to 1,202 s each on 16 vCPUs (AMD EPYC).", "a run of our DFT code that needed more memory (7 atoms): 146 s on 8 vCPUs (Intel Xeon).", "ωB97M-V single point of a molecule in our DFT code, with a search for lower electronic states (7 atoms): 16 s on one H100."]}